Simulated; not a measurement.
{"formula": "V2FeB2", "space_group": "Immm", "property": "Bader charges", "method": {"name": "r²SCAN, with Bader's analysis of the density", "program": "our DFT code", "known_error": "In our tests on over 100 crystals, our DFT code's and VASP's mean charges of an element differed by 0.01 e in the median, and by about 0.3 e at most, in perchlorates, where our DFT code's match a calculation with all the electrons."}, "notes": ["A Bader charge is not an oxidation state: in a salt it's usually smaller, and in an alloy it also counts how the atoms share the space.", "Our own script averages the atoms' charges, and gives any maximum of the density on a bond between two like atoms of a non-metal or metalloid to those atoms.", "Electrons between the atoms, as in an electride, count as an atom's unless the density has a maximum there.", "The remaining notes are on the crystal's structure and ground state.", "r²SCAN puts the magnetic metals Cr, Fe and Co too low in energy beside many of their compounds, so one that has been made can seem unstable, most of all where that element is among its competing phases.", "r²SCAN can give a metal moments that are too large, or that the real one lacks, and can choose the wrong order."], "values": {"mean_charges_e": {"V": 1.14, "Fe": -0.21, "B": -1.04}, "mean_basin_volumes_Å3": {"V": 8.9, "Fe": 10.9, "B": 9.1}}, "structure": {"cell": {"a": 3.047, "b": 4.547, "c": 6.788}, "sites": [["V", "4i", 0, 0, 0.2909], ["Fe", "2b", 0, 0.5, 0.5], ["B", "4g", 0, 0.3099, 0]], "relaxed_in": "r²SCAN", "starting_structure": "a guess, made by putting other elements into a known structure and scaling its cell"}, "ground_state": {"method": "r²SCAN", "program": "our DFT code", "energy_above_hull_meV_per_atom": 126, "magnetic_order": "ferromagnetic"}, "notes_on_the_results": {"notes": ["The remaining notes are on the crystal's structure and ground state.", "Another structure of this formula, one from Alexandria in space group P4/mbm, lies 75 meV per atom below the crystal."]}, "run_times": {"this_property": ["Our DFT code, r²SCAN single point with Bader charges (5 atoms, 2,048 k-points, spin-polarised): 32 s on 4 vCPUs (AMD EPYC)."]}}